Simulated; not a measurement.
{"formula": "C14H14Cl2HgN2O", "space_group": "P-1", "property": "effective masses", "method": {"name": "r²SCAN+rVV10 without spin–orbit coupling or phonons, as the bare bands' conductivity masses, averaged over each edge's carriers at 300 K", "program": "The DFT code and BoltzTraP2 26.3.1"}, "notes": ["A carrier's mass is the harmonic mean over directions.", "The distance to the next band is the least at one k-point, among the states within 0.1 eV of the edge.", "A density-of-states mass gives the effective density of states at 300 K, and can lie under the conductivity mass where a band isn't parabolic.", "Values are capped at 50 mₑ. A heavier mass is only rough, and the interpolation's noise can make it far too light.", "Coordinates of k are in the reciprocal axes of the conventional cell.", "The remaining notes are on the crystal's structure and ground state.", "In a crystal of molecules, the gap in r²SCAN+rVV10 was typically 35 to 45% narrower than by G₀W₀ in our tests."], "values": {"electron_mass_mₑ": 8.9, "electron_masses_by_direction_mₑ": {"at 16° from b": 4.3, "at 20° from the normal to the ab plane": 13, "at 18° from a": 35}, "electron_density_of_states_mass_mₑ": 6.2, "effective_density_of_conduction_states_at_300_K_per_cm3": 3.9e+20, "conduction_bottom_at": "zone-boundary point k = (0.5, 0, 0)", "distance_to_the_next_conduction_band_eV": 0.06, "hole_mass_mₑ": 4.3, "hole_masses_by_direction_mₑ": {"at 27° from a": 2.7, "at 2° from [1−11]": 3.1, "at 12° from [011]": "over 50"}, "hole_density_of_states_mass_mₑ": 4.7, "effective_density_of_valence_states_at_300_K_per_cm3": 2.6e+20, "valence_top_at": "zone-boundary point k = (0, 0.5, −0.5)", "distance_to_the_next_valence_band_eV": 0.3}, "structure": {"cell": {"a": 7.738, "b": 9.221, "c": 10.396, "alpha": 95.19, "beta": 95.43, "gamma": 95.19}, "sites": [["N", "2i", 0.2284, 0.3839, 0.1842], ["N", "2i", 0.2494, 0.5381, 0.9735], ["H", "2i", 0.0398, 0.222, 0.4803], ["H", "2i", 0.0723, 0.4007, 0.564], ["H", "2i", 0.156, 0.9681, 0.8134], ["H", "2i", 0.1504, 0.7991, 0.9843], ["H", "2i", 0.2494, 0.8652, 0.4765], ["H", "2i", 0.1703, 0.0013, 0.5836], ["H", "2i", 0.2541, 0.2965, 0.5492], ["H", "2i", 0.2413, 0.1068, 0.372], ["H", "2i", 0.3533, 0.3576, 0.8835], ["H", "2i", 0.349, -0.0102, 0.1771], ["H", "2i", 0.3772, 0.1321, 0.9816], ["H", "2i", 0.3608, 0.6459, 0.5631], ["H", "2i", 0.3596, 0.4775, 0.7327], ["H", "2i", 0.3949, 0.9881, 0.5845], ["Hg", "2i", 0.1781, 0.6179, 0.1898], ["C", "2i", 0.1294, 0.321, 0.502], ["C", "2i", 0.1988, 0.7663, 0.8924], ["C", "2i", 0.2019, 0.861, 0.7962], ["C", "2i", 0.2124, 0.3107, 0.2875], ["C", "2i", 0.2556, 0.6273, 0.8717], ["C", "2i", 0.2544, 0.1661, 0.2879], ["C", "2i", 0.2608, 0.8199, 0.6766], ["C", "2i", 0.2676, 0.9233, 0.5738], ["C", "2i", 0.2862, 0.3217, 0.0767], ["C", "2i", 0.2995, 0.4089, 0.9674], ["C", "2i", 0.3142, 0.1012, 0.1774], ["C", "2i", 0.3308, 0.1789, 0.0698], ["C", "2i", 0.3144, 0.5845, 0.7516], ["C", "2i", 0.3159, 0.6799, 0.6562], ["O", "2i", 0.1545, 0.3894, 0.3852], ["Cl", "2i", 0.0218, 0.2058, 0.7722], ["Cl", "2i", 0.4704, 0.7557, 0.2834]], "relaxed_in": "r²SCAN+rVV10", "starting_structure": "a measured one from the Crystallography Open Database"}, "ground_state": {"method": "r²SCAN+rVV10", "program": "dft", "energy_above_hull_meV_per_atom": 236, "magnetic_order": "none"}, "notes_on_the_results": {"notes": ["Holes, whose edge lies at the zone-boundary point k = (0, 0.5, −0.5): 2.71 mₑ at 27° from a, 3.10 at 2° from [1−11] and 83 at 12° from [011], with a harmonic mean of 4.27. Their density-of-states mass, with all bands and valleys, is 4.70 mₑ. At the edge's own wavevector, the next band lies 0.47 eV lower. Among the states within 0.1 eV of the edge, that vertical distance falls to about 0.30 eV.", "The remaining notes are on the crystal's structure and ground state.", "Its volume ends 7% smaller than in the measured structure from which it began. The calculation leaves out thermal and zero-point expansion."], "on_the_method": {"known_error": "We have no test on crystals of molecules or on bands as narrow as its electrons' and holes', whose masses depend strongly on the functional, and whose real carriers often hop as small polarons."}}, "run_times": {"this_property": ["r²SCAN+rVV10 single point with band energies, 4 runs (68 atoms, 18 k-points): from 34 s (bands at 294 k-points) to 2.4 min (bands at 320 k-points) on 16 vCPUs, summing to 6.0 min.", "BoltzTraP2, band interpolation and Boltzmann transport (68 atoms, 4 bands, 300 irreducible k-points): 3 s on 4 vCPUs (AMD EPYC).", "Together these used 97 vCPU-minutes."]}}